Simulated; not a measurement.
{"formula": "Li2AgUBr8", "space_group": "P-1", "property": "magnetic ordering temperature, exchange couplings and magnons", "method": {"name": "r²SCAN+U (U = 1 eV on uranium) fit to collinear orders' energies, with a classical Monte Carlo", "program": "The DFT code and UppASD 6.0.2", "known_error": "Our tests had too few crystals with such spins to give its error."}, "notes": ["These values belong to the calculated collinear order, which may well not be the real one, and another order would have others.", "The couplings are from the energies of collinear orders, with the relaxed crystal held. 14 runs were made, in cells of up to 24 atoms. The k-meshes have 24 to 36 points.", "The Curie–Weiss temperature is much rougher than an ordering temperature, and can have the wrong sign where couplings compete.", "With the same couplings, quantum spins S would have mean-field and Curie–Weiss temperatures (S + 1)/S times as large as these classical ones.", "With a U the couplings and magnons may still be too strong. Classical spins order too low, which can hide that in the temperature.", "The remaining notes are on the crystal's structure and ground state.", "The ground state's moments on uranium are the spins alone, without the orbital moments that spin–orbit coupling brings. The real moments on uranium, and their order, may be quite different, or they may vanish.", "In our tests on UO₂, CeO₂ and CeF₃, the gap in r²SCAN+U was about 1 to 3 eV too narrow (against the measured gaps in Chen and Kaltsoyannis, J. Phys. Chem. C 126, 11426, 2022; Lukens et al., Chemical Science, 2023; and Itoh et al., Journal of Luminescence, 2009).", "r²SCAN+U can choose the wrong magnetic order, or give one to a crystal that really has none."], "caution": "Some of these results are doubtful; see the notes after them.", "structure": {"cell": {"a": 6.758, "b": 7.127, "c": 9.365, "alpha": 64.04, "beta": 78.94, "gamma": 71.47}, "sites": [["Li", "2i", 0.437, 0.5265, 0.8345], ["Ag", "1a", 0, 0, 0], ["U", "1g", 0, 0.5, 0.5], ["Br", "2i", 0.0914, 0.8799, 0.342], ["Br", "2i", 0.089, 0.4766, 0.7823], ["Br", "2i", 0.3816, 0.805, 0.9442], ["Br", "2i", 0.4015, 0.2947, 0.4526]], "relaxed_in": "r²SCAN+U (U = 1 eV on uranium)", "starting_structure": "a calculated one from the Alexandria database"}, "values": {"neel_temperature_K": null}, "ground_state": {"method": "r²SCAN+U", "program": "dft", "energy_above_hull_meV_per_atom": 42, "magnetic_order": "antiferromagnetic", "kind_of_order_is_decided_in_this_method": false}, "notes_on_the_results": {"notes": ["The fit is too poor for any of the figures below to be given as a value. Such a misfit comes from couplings of more than two spins, from orbitals that are filled differently in different orders, or from longer couplings than could be fitted.", "They are fitted to E = −Σ J e·e over pairs of unit vectors, so a positive J favours parallel spins. There are 5 couplings, out to 9.4 Å, which take in those of longer bonds. Of the couplings, 2 are too small to tell from none, and taken as none. The fit misses the energies by 0.06 meV per spin, where those energies span 0.44 meV per spin. The spins are U 1.0 μB, as their shares of the net moment when all are parallel. Spin–orbit coupling is left out, and the functional describes the f moments of U badly, so what follows may be far from the truth.", "The chief couplings in meV, each with the first atom's number of such neighbours and how their spins lie: U–U −0.08 (2 at 6.76 Å, opposed), −0.10 (2 at 8.11 Å, opposed), −0.06 (2 at 8.95 Å, parallel).", "All of one atom's couplings add up to: U +0.24 meV. In such a sum each counts as positive where it favours this order. In the model, parallel spins lie 0.35 meV per spin above this order, with the structure held.", "Cooled in UppASD, the model ends in another collinear order, 0.11 meV per spin below this order. That gain is 47.8% of the cooled state's energy. In that state the U–U pairs at 8.95 Å that are parallel in this order have a mean cosine of −1.00. The gain is under twice what the fit misses its own energies by, so it doesn't show which state is really lower.", "In a classical Monte Carlo (UppASD) the cooled state orders at 1.3 K, against 1.8 K in mean field. That state isn't the collinear order that was calculated. The order's stiffness depends on distant couplings, which stand in for all longer ones, so the Monte Carlo's figure is rough. The Curie–Weiss temperature is −1.8 K for these classical spins.", "The remaining notes are on the crystal's structure and ground state.", "Started from a learned potential's guess instead, DFT relaxes the crystal into another form, with space group P2/m and 30.91 Å³ per atom, which is 13 meV per atom lower, and which the energy above the hull doesn't count.", "The magnetic order is undecided, since the lowest states are too close to rank with confidence."]}, "run_times": {"this_property": ["r²SCAN+U single point, 14 runs (24 atoms, spin-polarised): from 43 s to 1.9 min (both of those: 30 k-points) on 16 vCPUs (Intel Xeon), summing to 18 min.", "UppASD, classical Heisenberg Monte Carlo temperature scan with the model's ground state (2 spins and 6 couplings per cell, supercells of some thousands of spins): 21 s on 16 vCPUs (AMD EPYC).", "Together these used 4.8 vCPU-hours."]}}